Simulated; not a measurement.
{"formula": "AsP3", "space_group": "Cm", "property": "infrared spectrum", "method": {"name": "r²SCAN+rVV10, from the harmonic vibrations at Γ and the Born charges, with the response to a field in r²SCAN", "program": "dft", "known_error": "In our tests of r²SCAN on 200 measured infrared and Raman lines of 41 crystals, half of the frequencies were within 1.6% and nine in ten within 7%, soft ones worst, but no intensity was compared with a measurement."}, "notes": ["By symmetry, the optical modes are 6A′ + 3A″, seen in both Raman and infrared spectra.", "Only a few kinds of bond are examined in naming a mode's motion, so it may also stretch others.", "The lines are at their harmonic, transverse frequencies. Stability away from Γ wasn't calculated. Intensities are areas, averaged over directions and for a mole of the formula as it's written. A relative one has the largest as 100. Brackets give the direction of the field that is absorbed. Only the main shares of the kinetic energy are given."], "caution": "Some of these results are doubtful; see the notes after them.", "structure": {"cell": {"a": 10.968, "b": 3.35, "c": 5.804, "beta": 121.92}, "sites": [["As", "2a", 0, 0, 0], ["P", "2a", 0.1423, 0, 0.8021], ["P", "2a", 0.5143, 0, 0.5098], ["P", "2a", 0.6437, 0, 0.3128]], "relaxed_in": "r²SCAN+rVV10", "starting_structure": "a calculated one from the Alexandria database"}, "values": {"infrared_active_lines": 9, "strongest_line_cm-1": null}, "ground_state": {"method": "r²SCAN+rVV10", "program": "dft", "energy_above_hull_meV_per_atom": 61, "magnetic_order": "none"}, "notes_on_the_results": {"notes": ["In r²SCAN+rVV10 the gap is only 0.14 eV, under the 0.3 eV that we ask of an infrared spectrum. So the spectrum's numbers are only as calculated, and none but the number of lines counts as a value.", "The Born charges, as means over directions and each element's atoms, are 0.36 for As and −0.12 for P.", "The remaining notes are on the crystal's structure and ground state.", "In r²SCAN+rVV10, a gap as narrow as this crystal's is often half the real one, or less."]}, "run_times": {"this_property": ["r²SCAN+rVV10 finite-difference Γ-point phonons with their ground state (4 atoms, 432 k-points): 37 s on 16 vCPUs (AMD EPYC).", "r²SCAN DFPT permittivity and Born charges with their ground state (4 atoms, 432 k-points, further k-points of its own for the field's response): 38 s on 16 vCPUs (AMD EPYC).", "Together these used 20 vCPU-minutes."]}}